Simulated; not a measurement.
{"formula": "AgMg2GaSe4", "space_group": "I-42m", "property": "electronic permittivity and Born charges", "method": {"name": "HSE06 perturbation theory, with the ions held, on the structure from r²SCAN+rVV10", "program": "dft", "known_error": "In our tests of HSE06 on 19 crystals without moments, the electronic permittivity was typically 2% from the measured one, and at worst 35% too low."}, "notes": ["The indices and the reflectance, at normal incidence, hold well below the gap and above the vibrations, and the polarisability is by Clausius and Mossotti's relation. A single permittivity is a mean over directions, and the single index and the reflectance follow from the mean electronic permittivity. The principal indices are listed lowest first, and the birefringence is their spread.", "Tensors have x along a and y in the plane of a and b, and a Born tensor is that of the atom at its site's listed position, with a row for each direction of the field.", "The structure's stability wasn't tested in HSE06.", "The remaining notes are on the crystal's structure and ground state.", "r²SCAN+rVV10 puts Cu's and Ag's filled d levels too high, so such a compound's gap is typically 0.6 to 1.1 eV too narrow, and can close."], "structure": {"cell": {"a": 5.985, "c": 11.283}, "sites": [["Ag", "2a", 0, 0, 0], ["Mg", "4d", 0, 0.5, 0.25], ["Ga", "2b", 0, 0, 0.5], ["Se", "8i", 0.2322, 0.2322, 0.3769]], "relaxed_in": "r²SCAN+rVV10", "starting_structure": "a calculated one, made by putting other elements into a structure from the Materials Project or the Crystallography Open Database and relaxing it with the learned potential PET-OMat"}, "values": {"electronic_permittivity": 5.32, "refractive_index": 2.31, "principal_refractive_indices": [2.273, 2.322, 2.322], "birefringence": 0.049, "reflectance_below_the_gap": 0.156, "electronic_polarisability_Å3_per_formula_unit": 28.5, "electronic_permittivity_tensor": [[5.39, 0, 0], [0, 5.39, 0], [0, 0, 5.17]], "born_charges_e": [{"site": "Ag", "mean": 1.09, "tensor": [[1.24, 0, 0], [0, 1.24, 0], [0, 0, 0.8]]}, {"site": "Mg", "mean": 1.93, "tensor": [[1.87, 0.22, 0], [-0.22, 1.87, 0], [0, 0, 2.05]]}, {"site": "Ga", "mean": 2.59, "tensor": [[2.63, 0, 0], [0, 2.63, 0], [0, 0, 2.5]]}, {"site": "Se", "mean": -1.88, "tensor": [[-1.9, -0.11, 0.35], [-0.11, -1.9, 0.35], [0.22, 0.22, -1.85]]}]}, "ground_state": {"method": "r²SCAN+rVV10", "program": "dft", "energy_above_hull_meV_per_atom": 17, "magnetic_order": "none"}, "run_times": {"this_property": ["HSE06 single point (8 atoms, 3×3×3 k-mesh): 23 s on 16 vCPUs (AMD EPYC).", "HSE06 DFPT permittivity and Born charges with their ground state (8 atoms, 3×3×3 k-mesh, 4×4×4 k-mesh for the field's response in a reduced basis, 2×2×2 k-mesh for the exact exchange in that response): 4.1 min on 32 vCPUs (AMD EPYC).", "Together these used 2.3 vCPU-hours."]}}